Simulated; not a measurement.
{"formula": "Ag3CrO4Cl", "space_group": "P4/nmm", "property": "Seebeck coefficient against doping and temperature", "of": {"carriers": "holes"}, "method": {"name": "Boltzmann equation at a constant relaxation time, on r²SCAN's bands with spin–orbit coupling", "program": "The DFT code and BoltzTraP2 26.3.1", "known_error": "In our only tests with gaps over 1 eV in r²SCAN, on three oxides and TiCoSb, whose gaps reach 2.2 eV, it fell short of all 14 measured coefficients, typically by a third."}, "notes": ["BoltzTraP2 interpolated the bands from 122 k-points that symmetry leaves distinct, and misses further points near the edges by about 2 meV.", "Each mass is that of one parabolic band with as many holes and the same conductivity or Seebeck coefficient. Those are of the holes alone, and count the undoped crystal's own among them.", "While one sign of carrier conducts, the coefficient depends on how the relaxation time changes with energy, and not on its length. The second set of values has scattering in proportion to the density of states, which in doped crystals missed measurements by more, nearly always falling short, and sometimes had the wrong sign.", "Doping only moves the Fermi level in the static crystal's bands, which is crude at 10²¹ per cm³. Phonon drag and polarons are left out, and whether the crystal can be so doped or so heated isn't calculated.", "The remaining notes are on the crystal's structure and ground state.", "The gap in r²SCAN is typically 20 to 30% too narrow, by our tests."], "caution": "Some of these results are doubtful; see the notes after them.", "structure": {"origin_choice": 2, "cell": {"a": 7.356, "c": 5.266}, "sites": [["Ag", "2c", 0.25, 0.25, 0.383], ["Ag", "4d", 0, 0, 0], ["Cr", "2b", 0.75, 0.25, 0.5], ["Cl", "2c", 0.25, 0.25, 0.8615], ["O", "8i", 0.25, 0.5691, 0.3123]], "relaxed_in": "r²SCAN", "starting_structure": "a measured one from the Crystallography Open Database"}, "values": {"net_doping_per_cm3": [1e+18, 1e+19, 1e+20, 1e+21], "seebeck_coefficient_microvolt_per_K": {"300 K": [687, 489, 292, 97], "600 K": [741, 543, 344, 145], "900 K": [739, 576, 378, 180]}, "seebeck_coefficient_with_scattering_by_density_of_states_microvolt_per_K": {"300 K": [661, 464, 273, 101], "600 K": [728, 530, 332, 130], "900 K": [713, 553, 355, 152]}, "seebeck_coefficient_by_axis_microvolt_per_K": {"a": {"300 K": [703, 505, 309, 123], "600 K": [792, 594, 397, 206], "900 K": [708, 647, 450, 255]}, "c": {"300 K": [686, 487, 290, 95], "600 K": [735, 537, 338, 136], "900 K": [745, 564, 365, 165]}}, "conductivity_over_relaxation_time_1e18_per_ohm_m_s": {"300 K": [0.019, 0.19, 1.9, 19], "600 K": [0.018, 0.18, 1.8, 17], "900 K": [0.017, 0.16, 1.6, 15]}, "conductivity_over_relaxation_time_by_axis_1e18_per_ohm_m_s": {"a": {"300 K": [0.0024, 0.024, 0.24, 2.7], "600 K": [0.0029, 0.029, 0.29, 3.3], "900 K": [0.0039, 0.035, 0.35, 3.9]}, "c": {"300 K": [0.052, 0.52, 5.2, 51], "600 K": [0.048, 0.48, 4.8, 45], "900 K": [0.043, 0.41, 4.1, 38]}}, "undoped_seebeck_coefficient_microvolt_per_K": {"900 K": 270}, "undoped_seebeck_coefficient_with_scattering_by_density_of_states_microvolt_per_K": {"900 K": 216}, "undoped_seebeck_coefficient_by_axis_microvolt_per_K": {"a": {"900 K": -336}, "c": {"900 K": 545}}, "undoped_conductivity_over_relaxation_time_1e18_per_ohm_m_s": {"900 K": 0.0047}, "undoped_conductivity_over_relaxation_time_by_axis_1e18_per_ohm_m_s": {"a": {"900 K": 0.0022}, "c": {"900 K": 0.0097}}, "undoped_carriers_of_each_sign_per_cm3": {"900 K": 1.9e+17}, "fermi_level_below_the_valence_band_top_eV": {"300 K": [-0.14, -0.08, -0.02, 0.07], "600 K": [-0.33, -0.21, -0.09, 0.06], "900 K": [-0.54, -0.36, -0.18, 0.02]}, "conductivity_mass_in_electron_masses": {"300 K": [1.5, 1.5, 1.5, 1.5], "600 K": [1.6, 1.6, 1.6, 1.6], "900 K": [1.7, 1.7, 1.8, 1.9]}, "seebeck_mass_in_electron_masses": {"300 K": [4.5, 4.5, 4.4, 3.5], "600 K": [3.4, 3.4, 3.4, 2.9], "900 K": [2.9, 2.9, 2.9, 2.7]}, "highest_power_factor_over_relaxation_time_1e10_W_per_m_K2_s": {"300 K": 23, "600 K": 38, "900 K": 49}, "doping_at_that_power_factor_per_cm3": {"300 K": 4e+20, "600 K": 7e+20, "900 K": 1e+21}, "seebeck_coefficient_at_that_power_factor_microvolt_per_K": {"300 K": 169, "600 K": 181, "900 K": 180}, "gap_of_these_bands_eV": 1.31}, "ground_state": {"method": "r²SCAN", "program": "dft", "energy_above_hull_meV_per_atom": 4, "magnetic_order": "none"}, "notes_on_the_results": {"notes": ["The undoped crystal's own electrons and holes change the coefficient by 10 μV/K or more up to 10¹⁸ per cm³ at 900 K, and the second set's often at heavier doping and lower temperature too. Those values hang on the gap, and on giving electrons and holes the same relaxation time. r²SCAN usually makes a gap too narrow. HSE06 gives these bands a gap of 2.25 eV.", "The bands have a gap of 1.31 eV, against a gap of 1.33 eV without spin–orbit coupling.", "Within 0.3 eV of their top, the valence bands have maxima at Z (one valley), at A (one valley, 0.04 eV lower) and at A (one valley, shared by 2 bands, 0.18 eV lower). Valleys with a barrier of under 15 meV between them count as one.", "The undoped values hang on the gap, and the coefficient above all on the assumption that electrons and holes have the same relaxation time. At 300 and 600 K the gap is too wide for the sums to give them.", "The values without an axis are for grains of all orientations side by side. It can conduct under 5% as well in the plane of a and b as it does at best, so the coefficient there is of little use, and a few carriers of the other sign can set it.", "The highest power factor is sought among the dopings of 10¹⁷ to 10²¹ per cm³ that give the coefficient the carriers' own sign, and leave the Fermi level within 0.5 eV of the gap. At 900 K it is still rising at one of those limits."]}, "run_times": {"this_property": ["r²SCAN+SOC single point with band energies, 3 runs (18 atoms, 45 k-points): from 10 s (bands at 24 k-points) to 64 s (bands at 102 k-points) on 16 vCPUs, summing to 92 s.", "BoltzTraP2, band interpolation and Boltzmann transport (18 atoms, 16 bands, 122 irreducible k-points): 5 s on 4 vCPUs (AMD EPYC).", "BoltzTraP2, band interpolation and search for valleys (18 atoms, 16 bands, 122 irreducible k-points): 3 s on 4 vCPUs (AMD EPYC).", "Together these used 25 vCPU-minutes."]}}